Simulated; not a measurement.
{"formula": "VIr5Ga4", "space_group": "P4/mmm", "property": "electric field gradients and quadrupole couplings", "method": {"name": "r²SCAN", "program": "dft", "known_error": "These runs use the DFT code's usual PAW data, as the ground state did."}, "notes": ["The gradients are for atoms at rest. Vzz is the tensor's principal value of largest size. A coupling is the size of eQVzz/h, for the isotope's tabulated quadrupole moment Q (Stone, IAEA, INDC(NDS)-0833, 2021). A site's number counts its element's sites in the structure's order.", "Spin–orbit coupling is left out, which can move the gradients at and beside Ir. In our tests it moved some heavy elements' by next to nothing, and Bi's in Bi₂Se₃ by over half.", "The gradients are those of the magnetic state, whose order, uneven filling of the orbitals or slight distortion can give a site a gradient or an asymmetry that the structure's symmetry forbids. Where it makes a site's atoms differ, the largest is given. An NQR line leaves out the hyperfine field of that order, which would split it.", "The remaining notes are on the crystal's structure and ground state.", "A non-collinear magnetic order, of which none was calculated, may be lower.", "r²SCAN can give a metal moments that are too large, or that the real one lacks, and can choose the wrong order."], "caution": "Some of these results are doubtful; see the notes after them.", "structure": {"cell": {"a": 2.898, "c": 16.497}, "sites": [["V", "1a", 0, 0, 0], ["Ir", "1d", 0.5, 0.5, 0.5], ["Ir", "2h", 0.5, 0.5, 0.1045], ["Ir", "2h", 0.5, 0.5, 0.3027], ["Ga", "2g", 0, 0, 0.2039], ["Ga", "2g", 0, 0, 0.4014]], "relaxed_in": "r²SCAN", "starting_structure": "a calculated one from the Alexandria database"}, "values": {"sites": {"V": {"Vzz_1e21_V_per_m2": 0.7, "asymmetry": 0.19, "isotope": "51V", "quadrupole_coupling_size_MHz": 0.878, "highest_NQR_line_MHz": 0.188}, "Ir1": {"Vzz_1e21_V_per_m2": 18.3, "asymmetry": 0.0, "Vzz_axis": "along c", "isotope": "191Ir", "quadrupole_coupling_size_MHz": 361, "highest_NQR_line_MHz": 181}, "Ir2": {"Vzz_1e21_V_per_m2": 9.61, "asymmetry": 0.02, "Vzz_axis": "along c", "isotope": "191Ir", "quadrupole_coupling_size_MHz": 190, "highest_NQR_line_MHz": 94.8}, "Ir3": {"Vzz_1e21_V_per_m2": 16.6, "asymmetry": 0.0, "Vzz_axis": "along c", "isotope": "191Ir", "quadrupole_coupling_size_MHz": 328, "highest_NQR_line_MHz": 164}, "Ga1": {"Vzz_1e21_V_per_m2": -2.22, "asymmetry": 0.04, "isotope": "69Ga", "quadrupole_coupling_size_MHz": 9.19, "highest_NQR_line_MHz": 4.6}, "Ga2": {"Vzz_1e21_V_per_m2": -1.83, "asymmetry": 0.04, "isotope": "69Ga", "quadrupole_coupling_size_MHz": 7.58, "highest_NQR_line_MHz": 3.79}}}, "ground_state": {"method": "r²SCAN", "program": "dft", "energy_above_hull_meV_per_atom": 68, "magnetic_order": "antiferromagnetic"}, "notes_on_the_results": {"notes": ["By Löwdin's projections in the DFT code, Ir1's d orbitals hold 8.15 electrons, and dxy + dx²−y² − (dxz + dyz)/2 − dz² is −0.03, with z along the axis of Vzz; Ir2's d orbitals hold 8.06 electrons, and dxy + dx²−y² − (dxz + dyz)/2 − dz² is −0.11, with z along the axis of Vzz; Ir3's d orbitals hold 8.16 electrons, and dxy + dx²−y² − (dxz + dyz)/2 − dz² is −0.04, with z along the axis of Vzz. These counts move charge from anions to cations, so they compare only between sites with like neighbours, and to about 0.03 electron. A positive imbalance makes Vzz more positive, but uneven p orbitals, which aren't counted, often outweigh it.", "The gradient at Ir1, Ir2 and Ir3 is less sure than the known error says.", "At V, Ga1 and Ga2, a coarser mesh of k-points may change the gradient by up to a quarter, or by 0.04 × 10²¹ V/m² where it is small.", "The remaining notes are on the crystal's structure and ground state.", "In its magnetic order, a distortion shifts atoms by up to 0.04 Å, which is averaged out in the structure that is given."]}, "run_times": {"this_property": ["r²SCAN single point with electric field gradients (40 atoms, 210 k-points, spin-polarised): 4.8 min on 16 vCPUs (Intel Xeon).", "r²SCAN single point with electric field gradients on a coarser k-mesh as a check (40 atoms, 96 k-points, spin-polarised): 1.7 min on 16 vCPUs (Intel Xeon).", "r²SCAN single point (40 atoms, 200 k-points, spin-polarised): 2.3 min on 16 vCPUs (AMD EPYC).", "Together these used 2.3 vCPU-hours."]}}